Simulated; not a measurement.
{"formula": "SrAu4GaAl8", "space_group": "P4mm", "property": "electric field gradients and quadrupole couplings", "method": {"name": "r²SCAN", "program": "dft", "known_error": "In our tests on 74 crystals, 83 quadrupole couplings of various elements lay typically 10% from the measured ones, and within 25% four times in five, though small ones can be far off."}, "notes": ["Spin–orbit coupling is left out, which can move the gradients at and beside Au. In our tests it moved some heavy elements' by next to nothing, and Bi's in Bi₂Se₃ by over half."], "caution": "Some of these results are doubtful; see the notes after them.", "structure": {"cell": {"a": 4.28, "c": 14.585}, "sites": [["Sr", "1a", 0, 0, 0], ["Au", "1a", 0, 0, 0.2937], ["Au", "1a", 0, 0, 0.7013], ["Au", "1b", 0.5, 0.5, 0.4976], ["Au", "1b", 0.5, 0.5, 0.9047], ["Ga", "1b", 0.5, 0.5, 0.0842], ["Al", "2c", 0.5, 0, 0.1917], ["Al", "2c", 0.5, 0, 0.3957], ["Al", "2c", 0.5, 0, 0.6003], ["Al", "2c", 0.5, 0, 0.8033]], "relaxed_in": "r²SCAN", "starting_structure": "a calculated one, made by putting other elements into a structure from the Materials Project or the Crystallography Open Database and relaxing it with the learned potential PET-OMat"}, "values": {"sites": null}, "ground_state": {"method": "r²SCAN", "program": "dft", "energy_above_hull_meV_per_atom": 0, "magnetic_order": "none"}, "notes_on_the_results": {"notes": ["The gradients are for atoms at rest. Vzz is the tensor's principal value of largest size, in 10²¹ V/m², and η its asymmetry. C_Q is the size of eQVzz/h, for ¹⁹⁷Au, which has spin 3/2 and Q = +547 mb (Stone, IAEA, INDC(NDS)-0833, 2021). A site's number counts its element's sites in the structure's order. None is given as a value, since a gradient at Au didn't settle.", "At Au1, Vzz = +6.12 along c and η = 0, so ¹⁹⁷Au has C_Q = 81.0 MHz and its NQR line at 40.5 MHz. A coarser mesh of k-points changes it by 13%.", "At Au2, Vzz = +10.2 along c and η = 0, so ¹⁹⁷Au has C_Q = 135 MHz and its NQR line at 67.6 MHz. A coarser mesh of k-points changes it by 8%.", "The gradient at Au3 didn't settle, since its Vzz of about −3.74 changes by 1.07 on a coarser mesh of k-points.", "At Au4, Vzz = −18.4 along c (towards a neighbouring Ga) and η = 0, so ¹⁹⁷Au has C_Q = 244 MHz and its NQR line at 122 MHz.", "By Löwdin's projections, Au1's d orbitals hold 9.49 electrons, and dxy + dx²−y² − (dxz + dyz)/2 − dz² is −0.01, with z along the axis of Vzz; Au2's d orbitals hold 9.50 electrons, and dxy + dx²−y² − (dxz + dyz)/2 − dz² is −0.02, with z along the axis of Vzz; Au4's d orbitals hold 9.56 electrons, and dxy + dx²−y² − (dxz + dyz)/2 − dz² is +0.01, with z along the axis of Vzz. These counts move charge from anions to cations, so they compare only between sites with like neighbours, and to about 0.03 electron. A positive imbalance makes Vzz more positive, but uneven p orbitals, which aren't counted, often outweigh it.", "Vzz at other sites: Sr +5.23, Ga −2.61, Al1 +1.28, Al2 +0.09 (with η = 0.95, so of unsure sign), Al3 −0.22, Al4 +0.85.", "At another element's site that isn't called unsure, a coarser mesh of k-points may change the gradient by up to a quarter, or by 0.04 × 10²¹ V/m² where it is small."]}, "run_times": {"this_property": ["r²SCAN single point with electric field gradients (14 atoms, 726 k-points, 800 eV cutoff): 52 s on 16 vCPUs (AMD EPYC).", "r²SCAN single point with electric field gradients (14 atoms, 324 k-points, 800 eV cutoff): 88 s on 4 vCPUs (AMD EPYC).", "r²SCAN single point (14 atoms, 324 k-points): 46 s on 4 vCPUs (AMD EPYC).", "Together these used 23 vCPU-minutes."]}}